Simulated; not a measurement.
{"formula": "LiCdBO3", "space_group": "P-6", "property": "piezoelectric response", "method": {"name": "r²SCAN, from the Berry phases and stresses of strained cells, the Born charges and the vibrations at Γ, at 0 K", "program": "dft", "known_error": "In our tests of r²SCAN on three crystals like wurtzite, d₃₃ was 2 to 20% from the measured one, and a soft crystal's coefficients, or those whose electrons' and atoms' parts largely cancel, can be much further off."}, "notes": ["The coefficients are the independent ones of one domain, in Voigt's notation, with x along a and y in the plane of a and b. e is for a held strain, and d for a free crystal. Both change sign in the inverted crystal.", "The remaining notes are on the crystal's structure and ground state.", "The gap in r²SCAN is typically 20 to 30% too narrow, by our tests."], "values": {"largest_longitudinal_e_C_per_m2": 0.51, "largest_longitudinal_d_pC_per_N": 4.4, "largest_shear_d_pC_per_N": 8.9, "size_of_hydrostatic_d_pC_per_N": 0.0, "largest_longitudinal_g_mV_m_per_N": 64.5, "largest_thickness_coupling_k2_percent": 2.1, "largest_shear_thickness_coupling_k2_percent": 6.6, "largest_clamped_film_e31f_C_per_m2": 0.72, "largest_harvesting_figure_GPa": 7.8, "e_C_per_m2": {"e11": 0.04, "e22": -0.51}, "d_pC_per_N": {"d11": 0.3, "d22": -4.4}, "elastic_constants_GPa": {"C11": 191, "C12": 75.9, "C13": 57.2, "C33": 132, "C44": 11.1}}, "structure": {"cell": {"a": 8.312, "c": 3.255}, "sites": [["Li", "3j", 0.3832, 0.0413, 0], ["Cd", "3k", 0.0302, 0.7027, 0.5], ["B", "1a", 0, 0, 0], ["B", "1c", "1/3", "2/3", 0], ["B", "1f", "2/3", "1/3", 0.5], ["O", "3j", 0.1915, 0.1055, 0], ["O", "3j", 0.2276, 0.4755, 0], ["O", "3k", 0.5402, 0.1446, 0.5]], "relaxed_in": "r²SCAN", "starting_structure": "a measured one from the Crystallography Open Database"}, "ground_state": {"method": "r²SCAN", "program": "dft", "energy_above_hull_meV_per_atom": 0, "magnetic_order": "none"}, "notes_on_the_results": {"notes": ["The longitudinal e is largest in size along (x, y, z) = (0.03, 1.00, 0.00), at −0.51 C/m². Of that, +0.38 comes from the electrons with the atoms held, and −0.89 from the atoms' shifts, to which the vibration at 218 cm⁻¹ (47% O and 36% Cd, by kinetic energy) gives −0.45.", "A plate's most nearly longitudinal thickness vibration has a coupling k² of up to 2.1%, with the plate's normal along (x, y, z) = (0.03, 1.00, 0.00). Along it, the static permittivity with the cell held is 7.3, and the stiffness against stretching is 191 GPa. A shear thickness vibration's k² is up to 6.6%, with the normal along (x, y, z) = (0.52, 0.85, 0.00). Its motion is along (x, y, z) = (0.85, −0.52, 0.00), with an e of 0.51 C/m² in size and a stiffness at zero field of 57.7 GPa. The static permittivity along that normal is 7.3.", "In a film that its substrate holds in the plane, the transverse coefficient e₃₁,f, which is the charge on its faces for a stretch in the plane, is up to 0.72 C/m² in size, with the film's normal along (x, y, z) = (0.03, 1.00, 0.00). With that normal, e₃₁,f is +0.72 C/m² for a stretch along (x, y, z) = (1.00, −0.03, 0.00), against +0.15 for one across that. Of the +0.72, −0.53 comes from the electrons with the atoms held, and +1.25 from the atoms' shifts, to which the vibration at 218 cm⁻¹ (47% O and 36% Cd, by kinetic energy) gives +0.63. The harvesting figure e₃₁,f²/ε is up to 7.8 GPa, with the normal along (x, y, z) = (0.03, 1.00, 0.00), where the film's relative permittivity is 7.4.", "In size, the largest longitudinal d is 4.4 pC/N, along (x, y, z) = (0.03, 1.00, 0.00). The largest voltage coefficient g of a plate with electrodes on its faces, which is d over the free crystal's permittivity, both along its normal, is 64.5 mV m/N, along (x, y, z) = (0.03, 1.00, 0.00). The largest shear coefficient of any cut is 8.9 pC/N in size, with the field along (x, y, z) = (0.52, 0.85, 0.00), and the shear in a plane that contains the field. The crystal isn't polar, so an equal pressure on all sides gives no polarisation."]}, "run_times": {"this_property": ["r²SCAN DFPT Γ-point phonons, permittivity and Born charges with their ground state (18 atoms, 63 k-points, further k-points of its own for the field's response): 1.8 min on 4 vCPUs (Intel Xeon Platinum 8488C).", "r²SCAN single point with Berry-phase polarisation, 5 runs (18 atoms, 72 k-points): 16 to 29 s each on 4 vCPUs (Intel Xeon), summing to 1.8 min.", "Together these used 14 vCPU-minutes."]}}